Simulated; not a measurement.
{"material": "amorphous Ta₆₂Hf₂₈Zr₁₀ oxide", "family": "amorphous high-κ oxides", "design": {"base": "Ta", "second": "Hf", "second_percent": 28, "third": "Zr", "third_percent": 10, "fourth": null, "fourth_percent": 0, "nitrogen": 0}, "nominal_atomic_percent": {"Hf": 8.46, "O": 69.79, "Ta": 18.73, "Zr": 3.02}, "method": "One cell of this glass, which learned potentials quenched from the melt and DFT then relaxed. One cell's values scatter about the glass's. Springs kept the hot anions from pairing. So fast a quench leaves more disorder than a real glass has, and the composition may really crystallise or unmix. VASP then calculated the cells in r²SCAN+rVV10 at one k-point, without spin. A cell counts as relaxed if no force is over 0.15 eV/Å. A learned potential proposes how the ions follow a strain or a field, and directions in which it slides are pinned. That can leave one cell's modulus a fifth too high. The moduli are Voigt's averages, an upper bound. Neighbours are counted within 1.32 times the cation's usual distance to its three nearest anions, and their means are over the cations. The mean bond length averages each kind of bond's median. The formation energy is from the elements' crystals and molecules, whose runs had their own cutoff and k-meshes, with no correction. The electrons' responses are plain r²SCAN's. The spectrum is of independent electrons on a finer mesh, with the empty bands raised by HSE06's shift. Tauc's line is fitted where α is 30,000 to 200,000 per cm, and no gap is given where it ends well below the cells' lowest transitions. The index is at 633 nm, from ε∞ in a finite field, with that spectrum's dispersion.", "check_against_measurements": {"summary": "Against measurements on dense films and bulk glasses of oxides and oxynitrides, this method's mean error, and its root-mean-square error in a change, were: density 1% low and 5% (45 cases); Young's modulus 18% low and 21% (29 cases); index 1% high and 3% (34 cases); dielectric constant κ 3% low and 37% (76 cases); Tauc gap 13% low and 23% (31 cases, and 1 with no value). Over amorphous materials of all sorts, they were 1% high and 2% for 50 bond lengths, and 1% high and 13% for 53 coordination numbers. No formation energy or thermal conductivity was compared.", "properties": {"density": {"bar": "met", "least_change_taken_as_resolved": "12%"}, "Young's modulus": {"bar": "missed, with an error in a change of 21% (23% among films), against a bar of 11% and 64% for predicting no change", "least_change_taken_as_resolved": "26%"}, "refractive index": {"bar": "missed, with an error in a change of 4.1% among films, against a bar of 3.5% and 19% for predicting no change", "least_change_taken_as_resolved": "7%"}, "dielectric constant κ": {"bar": "missed, with an error in a change of 37% (45% among films), against a bar of 15% and 90% for predicting no change", "least_change_taken_as_resolved": "57%"}, "Tauc gap": {"bar": "missed, with an error in a change of 23%, against a bar of 9% and 39% for predicting no change", "least_change_taken_as_resolved": "26%"}, "mean bond length": {"bar": "missed, with an error in a change of 2.7% among films, against a bar of 2% and 22% for predicting no change", "least_change_taken_as_resolved": "4%"}, "mean coordination number": {"bar": "missed, with an error in a change of 13% (15% among films), against a bar of 10% and 69% for predicting no change", "least_change_taken_as_resolved": "17%"}}}, "atoms_in_the_cell": {"Hf": 8, "O": 67, "Ta": 18, "Zr": 3}, "density_g_per_cm3": 8.144, "youngs_modulus_gpa": 125.874, "mean_coordination": 6.172, "mean_bond_length_angstrom": 2.044, "formation_energy_ev_per_atom": -3.26, "bulk_modulus_gpa": 108.963, "shear_modulus_gpa": 48.137, "failures": [], "structure_from_the_learned_potential": {"cubic_cell_side_angstrom": 10.781, "positions_angstrom": {"Hf": [[2.675, 3.808, 9.396], [6.226, 9.751, 2.953], [4.549, 2.462, 7.34], [7.175, 1.187, 5.744], [0.905, 9.797, 2.394], [1.171, 1.305, 0.192], [8.823, 9.742, 0.508], [3.657, 4.912, 2.267]], "O": [[7.178, 8.046, 3.625], [6.725, 3.648, 10.197], [6.568, 6.384, 10.727], [0.426, 0.956, 9.123], [3.13, 2.16, 0.077], [5.046, 1.25, 9.183], [0.927, 8.099, 9.738], [0.347, 7.699, 7.365], [9.899, 9.653, 8.804], [8.924, 7.91, 10.463], [4.781, 8.854, 4.098], [8.321, 10.778, 6.945], [7.047, 10.276, 4.747], [6.978, 8.935, 1.157], [3.075, 5.14, 0.388], [6.737, 2.027, 7.652], [1.595, 4.342, 2.755], [8.033, 7.828, 7.694], [5.054, 0.756, 3.073], [4.074, 2.984, 3.059], [0.808, 2.892, 5.064], [3.818, 7.586, 10.135], [7.792, 4.695, 7.751], [5.68, 3.85, 6.083], [0.741, 4.001, 8.161], [3.228, 6.286, 3.658], [2.919, 9.008, 7.582], [4.655, 6.85, 1.785], [5.668, 4.323, 1.842], [9.089, 1.559, 4.777], [2.116, 0.661, 4.775], [6.526, 6.491, 5.845], [8.881, 2.533, 9.062], [4.571, 4.2, 8.401], [4.532, 9.368, 1.57], [2.193, 5.904, 8.793], [10.504, 6.19, 3.623], [2.786, 2.292, 8.189], [5.053, 1.048, 5.759], [7.026, 2.251, 3.89], [3.369, 2.916, 5.648], [8.046, 5.939, 2.337], [7.755, 2.963, 1.717], [2.509, 10.48, 9.883], [9.773, 8.695, 2.284], [9.913, 3.726, 3.153], [2.266, 0.308, 1.664], [10.374, 2.103, 1.388], [10.721, 10.384, 0.643], [9.914, 2.201, 6.911], [5.366, 9.394, 9.804], [9.984, 5.817, 8.609], [8.147, 0.274, 2.153], [5.007, 6.754, 7.932], [5.932, 1.366, 0.709], [2.116, 8.115, 1.448], [1.95, 8.87, 3.829], [1.002, 3.407, 10.699], [9.196, 4.592, 0.368], [0.323, 10.753, 6.789], [5.745, 9.239, 6.968], [0.614, 5.926, 0.738], [10.683, 0.467, 3.467], [10.129, 4.855, 6.148], [1.735, 5.573, 5.702], [9.155, 7.936, 5.12], [8.104, 0.38, 9.878]], "Ta": [[7.394, 4.917, 0.897], [9.469, 0.753, 8.252], [6.814, 1.908, 9.613], [5.918, 2.413, 2.352], [5.472, 7.895, 0.405], [2.028, 6.948, 10.702], [8.985, 7.371, 3.358], [6.071, 5.256, 7.169], [3.456, 8.05, 3.077], [9.517, 7.718, 8.707], [9.021, 1.858, 2.835], [0.919, 5.888, 7.379], [9.575, 3.933, 7.835], [3.704, 1.584, 4.493], [0.23, 1.152, 5.302], [4.609, 8.531, 8.203], [0.014, 4.208, 1.328], [0.547, 4.694, 4.442]], "Zr": [[7.251, 8.394, 5.792], [1.272, 9.762, 8.46], [4.074, 0.338, 0.149]]}}, "structure_relaxed_by_dft": {"cubic_cell_side_angstrom": 10.714, "positions_angstrom": {"Hf": [[2.649, 3.798, 9.319], [6.234, 9.705, 2.904], [4.508, 2.431, 7.287], [7.13, 1.19, 5.718], [0.929, 9.729, 2.404], [1.176, 1.311, 0.195], [8.821, 9.647, 0.477], [3.646, 4.88, 2.247]], "O": [[7.149, 8.009, 3.585], [6.634, 3.665, 10.119], [6.527, 6.361, 10.628], [0.391, 0.951, 9.074], [3.122, 2.189, 0.091], [4.996, 1.257, 9.125], [0.887, 8.052, 9.692], [0.294, 7.666, 7.331], [9.767, 9.583, 8.859], [8.896, 7.774, 10.469], [4.779, 8.818, 4.094], [8.253, 10.649, 6.905], [7.031, 10.228, 4.699], [6.963, 8.886, 1.111], [3.058, 5.125, 0.363], [6.716, 1.99, 7.613], [1.601, 4.298, 2.717], [7.934, 7.755, 7.69], [5.032, 0.754, 3.048], [4.047, 2.962, 3.042], [0.808, 2.858, 5.033], [3.793, 7.569, 10.015], [7.746, 4.681, 7.677], [5.689, 3.781, 6.014], [0.76, 3.977, 8.074], [3.273, 6.212, 3.686], [2.869, 9.013, 7.482], [4.588, 6.812, 1.744], [5.64, 4.315, 1.839], [9.025, 1.519, 4.765], [2.08, 0.598, 4.767], [6.49, 6.458, 5.752], [8.805, 2.536, 9.04], [4.525, 4.19, 8.314], [4.524, 9.312, 1.572], [2.16, 5.894, 8.746], [10.476, 6.137, 3.536], [2.748, 2.252, 8.141], [5.015, 1.028, 5.718], [7.005, 2.251, 3.868], [3.319, 2.889, 5.605], [7.994, 5.884, 2.343], [7.716, 2.938, 1.672], [2.481, 10.426, 9.845], [9.738, 8.659, 2.28], [9.842, 3.693, 3.146], [2.293, 0.336, 1.698], [10.315, 2.097, 1.38], [10.708, 10.322, 0.648], [9.83, 2.175, 6.879], [5.346, 9.364, 9.724], [9.923, 5.748, 8.574], [8.105, 0.248, 2.135], [4.909, 6.727, 7.794], [5.908, 1.345, 0.705], [2.127, 8.097, 1.448], [1.928, 8.77, 3.851], [0.98, 3.396, 10.611], [9.14, 4.579, 0.317], [0.257, 10.631, 6.777], [5.712, 9.23, 6.922], [0.61, 5.913, 0.755], [10.607, 0.477, 3.438], [10.084, 4.847, 6.093], [1.763, 5.549, 5.649], [9.122, 7.857, 5.112], [8.044, 0.386, 9.848]], "Ta": [[7.349, 4.896, 0.868], [9.361, 0.729, 8.225], [6.761, 1.904, 9.583], [5.888, 2.407, 2.341], [5.436, 7.87, 0.376], [2.026, 6.909, 10.641], [8.949, 7.317, 3.337], [6.023, 5.229, 7.076], [3.458, 7.987, 3.097], [9.436, 7.631, 8.691], [8.974, 1.832, 2.824], [0.911, 5.864, 7.308], [9.508, 3.898, 7.804], [3.66, 1.546, 4.45], [0.219, 1.119, 5.295], [4.545, 8.505, 8.124], [0.008, 4.188, 1.325], [0.562, 4.658, 4.418]], "Zr": [[7.218, 8.373, 5.762], [1.234, 9.699, 8.425], [4.046, 0.34, 0.169]]}}, "run_times": ["melt and quench on the learned potential PET-MAD-S 1.6 (with VASP's single points, to correct its pressure), 6 runs (96 to 103 atoms): 6,347 to 7,674 s each on 4 vCPUs (AMD EPYC).", "r²SCAN+rVV10 relaxation in VASP, 6 runs (96 to 103 atoms): 267 to 2,625 s each on 16 vCPUs (AMD EPYC, Intel Xeon).", "r²SCAN response to a field in VASP, 4 runs (96 to 103 atoms): 1,838 to 2,195 s each on 16 vCPUs (AMD EPYC).", "r²SCAN+rVV10 force constants in VASP, 4 runs (96 to 103 atoms): 531 to 863 s each on 16 vCPUs (AMD EPYC).", "r²SCAN+rVV10 elastic constants in VASP, 6 runs (96 to 103 atoms): 1,015 to 1,572 s each on 16 vCPUs (AMD EPYC, Intel Xeon).", "HSE06 levels in VASP, 4 runs (96 to 103 atoms): 235 to 398 s each on 16 vCPUs (AMD EPYC, Intel Xeon).", "r²SCAN optical spectrum in VASP, 4 runs (96 to 103 atoms): 697 to 899 s each on 16 vCPUs (AMD EPYC)."]}